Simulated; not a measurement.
{"formula": "CaAu4As", "space_group": "F-43m", "property": "relaxed structure and formation energy", "method": {"name": "r²SCAN", "program": "dft", "known_error": "On alloys and other crystals with few anions or none in our tests, it missed measured formation enthalpies by 0.05 eV per atom and volumes by 1.5% on average. Its competing phases and elements may have used any of our builds. Put on one zero, their energies agreed within 0.13 meV per atom in nine of ten, but about one magnetic run in fifty ended in another state."}, "notes": ["A learned potential took the relaxation's first steps, and DFT finished it. No distortion of lower symmetry was looked for, except any that an order of spins or orbitals brings, so the crystal may be unstable against one.", "The values with spin–orbit coupling rest on a further run, with no atom moved. All the others leave it out.", "The hull is built from a list of measured and predicted phases of these elements, in the same method. Most of those were relaxed by a learned potential and then loosely by DFT, which in a few left the potential's cell as it was.", "In our tests the cohesive energies of 22 transition metals missed by 0.4 eV per atom on average, and a compound carries its elements' errors in proportion.", "The states at the Fermi level are averaged over about 0.1 eV.", "The formation energy is relative to fcc Ca, fcc Au and black As (not its usual form).", "Our list of phases has no other structure of this formula, so none was compared."], "values": {"formation_energy_eV_per_atom": -0.33, "energy_above_hull_meV_per_atom": 166, "cohesive_energy_eV_per_atom": 3.44, "band_gap_eV": 0.0, "states_at_fermi_level_per_eV_per_atom": 0.4, "unenhanced_sommerfeld_coefficient_mJ_per_K2_per_mol_of_atoms": 0.95, "density_g_per_cm3": 12.4, "volume_Å3_per_atom": 20.15, "magnetic_order": "none", "formation_energy_with_spin_orbit_eV_per_atom": -0.334, "band_gap_with_spin_orbit_eV": 0.0, "states_at_fermi_level_with_spin_orbit_per_eV_per_atom": 0.4, "dimensions_of_bonding": 3, "is_polar": false, "nearest_neighbours_Å": {"Au–Au": 2.77, "Au–As": 3.25, "Ca–Au": 3.25}, "neighbours": {"Ca": "12 Au at 3.25 Å and 4 As at 3.40 Å [CaAs₄ tetrahedron]", "Au": "6 Au (3 at 2.77 and 3 at 2.78 Å), 3 Ca at 3.25 Å and 3 As at 3.25 Å", "As": "12 Au at 3.25 Å and 4 Ca at 3.40 Å"}, "lowest_mixture_of_other_formulas": [{"formula": "CaAuAs", "space_group": "P6_3/mmc", "share_of_atoms": 0.5, "formation_energy_eV_per_atom": -0.992, "structure_is_from": "the Materials Project"}, {"formula": "Au", "share_of_atoms": 0.5}], "energy_above_that_mixture_meV_per_atom": 166}, "structure": {"cell": {"a": 7.849}, "sites": [["Ca", "4a", 0, 0, 0], ["Au", "16e", 0.6252, 0.6252, 0.6252], ["As", "4c", 0.25, 0.25, 0.25]], "relaxed_in": "r²SCAN", "before_relaxation": {"source": "a guess, made by putting other elements into another crystal's structure, and relaxing or resizing it with learned potentials", "space_group": "F-43m", "cell": {"a": 7.859}, "sites": [["Ca", "4a", 0, 0, 0], ["Au", "16e", 0.6251, 0.6251, 0.6251], ["As", "4c", 0.25, 0.25, 0.25]]}}, "notes_on_the_results": {"notes": ["Through its 4 As, Ca shares edges with 12 Au, and corners with 12 Ca (Ca–As–Ca 109°) and 24 Au. Through its 3 As, Au shares edges with 3 Ca and 3 Au, and corners with 6 Ca and 27 Au (Au–As–Au 50 to 145°).", "The relaxed crystal is itself among the listed phases, one built by analogy with a form of CaAu₄Bi.", "No lower state came from starting with parallel or opposed spins."]}, "run_times": {"relaxation_and_ground_state": ["The learned potential PET-MAD, first guess at the structure, which DFT may not use (6 atoms): 9 s on 4 vCPUs (AMD EPYC).", "r²SCAN single point, 9 runs: from 9 s (6 atoms, 7×7×7 k-mesh, light settings) to 83 s (12 atoms, 216 k-points, spin-polarised, light settings) on 4 vCPUs (Intel Xeon), summing to 3.2 min.", "r²SCAN single point (12 atoms, 256 k-points, spin-polarised, light settings): 16 s on 16 vCPUs (Intel Xeon).", "r²SCAN relaxation (6 atoms, 7×7×7 k-mesh, 5 steps): 14 s on 4 vCPUs (Intel Xeon).", "r²SCAN single point with band energies (6 atoms, 7×7×7 k-mesh, bands at 72 k-points): 23 s on 4 vCPUs (Intel Xeon).", "r²SCAN single point with density of states (6 atoms, 6×6×6 k-mesh, 12×12×12 k-mesh for the density of states): 16 s on 4 vCPUs (Intel Xeon).", "r²SCAN+SOC single point with density of states (6 atoms, 6×6×6 k-mesh, 12×12×12 k-mesh for the density of states): 18 s on 16 vCPUs (Intel Xeon).", "Together these used 26 vCPU-minutes."]}}